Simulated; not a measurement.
{"formula": "PtSnSe", "space_group": "P2_13", "property": "dielectric response", "method": {"name": "r²SCAN perturbation theory, at 0 K", "program": "dft"}, "notes": ["In our tests on crystals that have gaps under 1.5 eV and no Pb or Bi, the electronic permittivity was up to 40% off.", "The indices and the reflectance, at normal incidence, hold well below the gap and above the vibrations, and the polarisability is by Clausius and Mossotti's relation.", "Tensors have x along a and y in the plane of a and b, and a Born tensor is that of the atom at its site's listed position, with a row for each direction of the field.", "The listed frequencies are harmonic, at Γ and transverse, with each degenerate set given once. Stability away from Γ wasn't calculated.", "The static permittivity is for a cell that keeps its shape, so it leaves out any part from a piezoelectric strain.", "The values leave out spin–orbit coupling."], "caution": "Some of these results are doubtful; see the notes after them.", "structure": {"cell": {"a": 6.319}, "sites": [["Pt", "4a", 0.003, 0.003, 0.003], ["Sn", "4a", 0.378, 0.378, 0.378], ["Se", "4a", 0.6221, 0.6221, 0.6221]], "relaxed_in": "r²SCAN", "starting_structure": "a calculated one from the Materials Project"}, "values": {"static_permittivity": 29.0, "electronic_permittivity": 21.7, "ionic_permittivity": 7.35, "refractive_index": 4.66, "principal_refractive_indices": [4.656, 4.656, 4.656], "birefringence": 0.0, "reflectance_below_the_gap": 0.418, "electronic_polarisability_Å3_per_formula_unit": 13.2, "static_permittivity_tensor": [[29.0, 0, 0], [0, 29.0, 0], [0, 0, 29.0]], "electronic_permittivity_tensor": [[21.7, 0, 0], [0, 21.7, 0], [0, 0, 21.7]], "born_charges_e": [{"site": "Pt", "mean": -2.73, "tensor": [[-2.73, -0.99, -0.55], [-0.55, -2.73, -0.99], [-0.99, -0.55, -2.73]]}, {"site": "Sn", "mean": 4.09, "tensor": [[4.09, -0.05, 0.07], [0.07, 4.09, -0.05], [-0.05, 0.07, 4.09]]}, {"site": "Se", "mean": -1.36, "tensor": [[-1.36, 0.98, -0.03], [-0.03, -1.36, 0.98], [0.98, -0.03, -1.36]]}], "infrared_active_frequencies_cm-1": [84, 118, 142, 161, 186, 193, 198, 207], "permittivity_that_each_adds": [1.22, 0.05, 1.7, 3.09, 0.11, 0.38, 0.8, 0.0], "other_optical_frequencies_cm-1": [85, 85, 141, 153, 191, 194], "highest_polar_longitudinal_frequency_cm-1": 207}, "ground_state": {"method": "r²SCAN", "program": "dft", "energy_above_hull_meV_per_atom": 7, "magnetic_order": "none"}, "notes_on_the_results": {"notes": ["The k-mesh may be coarse for the vibrations. It wasn't refined further, since a small error in their forces would change the static permittivity by under 4%.", "The least direct gap is only 0.92 eV in r²SCAN, whose gaps are usually too narrow, so the electronic permittivity and the figures that grow with it may be too large. In our tests r²SCAN's ε∞ was 7% above measurement in GaAs, but 29% in Cu₂O, whose band edge has d states.", "Of the 7.35 that the ions add to the mean permittivity, 3.09 comes from the vibration at 161 cm⁻¹ (kinetic energy 52% Se and 40% Sn), 1.70 from that at 142 cm⁻¹ (59% Pt, 30% Sn and 11% Se) and 1.22 from that at 84 cm⁻¹ (52% Pt, 33% Sn and 15% Se). The polar vibrations' mean frequency, weighted by what each adds and taken over inverse squares, is 133 cm⁻¹.", "The lowest optical vibration's kinetic energy is 52% Pt, 33% Sn and 15% Se, and the highest one's 60% Se, 27% Sn and 13% Pt.", "The remaining notes are on the crystal's structure and ground state.", "The crystal lies 7 meV per atom above another structure of this formula, one built by analogy with a form of PtGeSe, in space group Pca2_1.", "At its size, the gap in r²SCAN is typically 20 to 40% too narrow, by our tests, and can be under half the real one."], "on_the_method": {"known_error": "In our tests against measurements, in r²SCAN, electronic permittivities over 5, in transition metals' compounds, were typically 16% too high (12 crystals), and static ones from 20 to 40 were 16% off (20, mostly measured at room temperature)."}}, "run_times": {"this_property": ["r²SCAN DFPT Γ-point phonons, permittivity and Born charges with their ground state (12 atoms, 5×5×5 k-mesh, further k-points of its own for the field's response): 5.3 min on 4 vCPUs (Intel Xeon 6975P-C)."]}}